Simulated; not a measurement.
{"formula": "ZnCrVO4", "space_group": "Imma", "property": "a calculation that gave no result", "of": {"calculation": "the dielectric response"}, "method": {"name": "the dielectric response, for the crystal as relaxed in r²SCAN+U (U = 1 eV on Cr and 1 eV on V)", "program": "dft"}, "notes": ["Perturbation theory here doesn't take r²SCAN+U with spin. So this calculation moves atoms for the vibrations and the Born charges, and takes the electronic permittivity from HSE06, or failing that from PBEsol. It also repeats the whole in PBEsol, for comparison.", "The remaining notes are on the crystal's structure and ground state.", "In our tests on oxides, the gap in r²SCAN with a U missed measured ones by 0.5 eV on average, and was about as often too wide as too narrow.", "r²SCAN+U can choose the wrong magnetic order, or give one to a crystal that really has none."], "structure": {"cell": {"a": 5.93, "b": 5.894, "c": 8.392}, "sites": [["Zn", "4e", 0, 0.25, 0.6239], ["Cr", "4c", 0.25, 0.25, 0.25], ["V", "4a", 0, 0, 0], ["O", "8h", 0, 0.0234, 0.2421], ["O", "8i", 0.2299, 0.25, 0.0118]], "relaxed_in": "r²SCAN+U (U = 1 eV on Cr and 1 eV on V)", "starting_structure": "a calculated one from the Alexandria database"}, "ground_state": {"method": "r²SCAN+U", "program": "dft", "energy_above_hull_meV_per_atom": 5, "magnetic_order": "ferrimagnetic"}, "notes_on_the_results": {"notes": ["With an atom moved, the magnetic atoms' orbitals changed their filling, so the response couldn't be followed."]}, "run_times": {"this_calculation": ["r²SCAN+U single point with Berry-phase polarisation, 19 runs (14 atoms, 7×7×7 k-mesh, spin-polarised): 17 s to 2.3 min each on 16 vCPUs, summing to 24 min."]}}